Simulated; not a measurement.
{"formula": "ZnV2O4", "space_group": "I4_1/a", "property": "core-level shift in X-ray photoemission", "of": {"line": "O 1s", "reference": "IrO₂, in space group 136"}, "method": {"name": "r²SCAN without a U or spin–orbit coupling, with a core electron taken out of one atom in a supercell of 56 atoms, and the valence electrons relaxed (ΔSCF). Our own script subtracts the reference crystal's result", "program": "VASP 6.6.1, with our DFT code and pydefect 0.10.1 for a charged supercell's images", "known_error": "Our only tests on magnets were ten lines of Fe, Co, Ni, NiO, Co₃Sn₂S₂, CuBi₂O₄ and VN (to which r²SCAN gives moments), of which divalent Cu's lay 1.5 eV below the measured one, and the others from 0.7 below to 0.4 above, while in ionic oxides without moments most lines were about 1 eV too high."}, "notes": ["The spins were started in the crystal's antiferromagnetic order, but without its U. The reference, IrO₂, is calculated with no moments allowed, so any shift includes what the moments themselves do.", "The hole leaves the supercell charged. The screening part includes a correction of +0.42 eV for its periodic images, with the electrons' permittivity of 5.7 to 6.4 that our DFT code gives in PBEsol+U.", "Counted from the valence band's top, as the known error's measurements of such crystals are too, a shift tells as much of that top as of the atom's charge. Counted from the Fermi level, as most spectra are, the line would lie higher by up to that top's real distance from the conduction band. The top is r²SCAN's, whose error differs between kinds of state, so a small shift between two crystals with unlike tops may be the functional's.", "A positive shift is a higher binding energy than the reference's. The initial-state part is from the level's depth in the ground state, and the screening part is positive where the hole is screened less well than in the reference. Satellites, vibrations and surfaces are left out.", "The level's depth is from the crystal's own cell, and the screening part from two runs of the supercell with the same settings, with the hole and without. There the hole's atom is a species of its own, and the others may have softer PAW files.", "The reference was calculated at its measured structure.", "The remaining notes are on the crystal's structure and ground state.", "In our tests on oxides, the gap in r²SCAN with a U missed measured ones by 0.5 eV on average, and was about as often too wide as too narrow.", "r²SCAN+U can choose the wrong magnetic order, or give one to a crystal that really has none.", "With a U, an order of the d orbitals can distort a crystal far more than it really does."], "values": {"binding_energy_from_the_valence_band_top_eV": 530.36, "binding_energy_shift_eV": 0.36, "initial_state_part_eV": -0.75, "screening_part_eV": 1.1, "counted_from": "the valence band's top", "reference_counted_from": "the Fermi level"}, "structure": {"origin_choice": 2, "cell": {"a": 5.976, "c": 8.332}, "sites": [["Zn", "4a", 0, 0.25, 0.125], ["V", "8d", 0, 0, 0.5], ["O", "16f", 0.0077, 0.0194, 0.7397]], "relaxed_in": "r²SCAN+U (U = 1 eV on V)", "starting_structure": "a measured one from the Crystallography Open Database"}, "ground_state": {"method": "r²SCAN+U", "program": "our DFT code", "energy_above_hull_meV_per_atom": 0, "magnetic_order": "antiferromagnetic"}, "notes_on_the_results": {"notes": ["The remaining notes are on the crystal's structure and ground state.", "The crystal's relaxation began in space group Fd-3m with 14 atoms in the primitive cell, and didn't keep that symmetry."]}, "run_times": {"this_property": ["Our DFT code, PBEsol+U DFPT permittivity and Born charges with their ground state (28 atoms, 108 k-points, 144-point k-mesh for the field's response in a reduced basis, spin-polarised): 6.7 min on 32 vCPUs (AMD EPYC).", "pydefect, image-charge correction: 1 s on 4 vCPUs (Intel Xeon).", "Its runs, timed or not, include those on its reference."]}}